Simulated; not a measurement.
{"formula": "InTe", "space_group": "P6_3/mmc", "property": "band gap under pressure", "method": {"name": "r²SCAN+rVV10, from cells of slightly less and more volume with the shape and atoms relaxed, at 0 K", "program": "dft", "known_error": "In our tests of r²SCAN on nine mostly stiff crystals without moments, the gap's dE/d ln V was on average 1.0 eV from the measured one and its dE/dP 7 meV per GPa, though a soft crystal's error per GPa can be many times that."}, "notes": ["Its molecules, chains or layers are only weakly bound to one another, so the modulus, and any slope per GPa, is rough.", "The slopes leave out spin–orbit coupling, which can change them.", "The remaining notes are on the crystal's structure and ground state.", "Without spin–orbit coupling, a narrow gap in r²SCAN+rVV10 of a compound of Sb, Te, Hg or Tl can be too wide as well as too narrow.", "With spin–orbit coupling a gap in r²SCAN+rVV10 is usually too narrow, so it needn't be nearer the real one than the gap without."], "caution": "Some of these results are doubtful; see the notes after them.", "structure": {"cell": {"a": 4.307, "c": 17.887}, "sites": [["In", "4f", "1/3", "2/3", 0.1723], ["Te", "4f", "1/3", "2/3", 0.595]], "relaxed_in": "r²SCAN+rVV10", "starting_structure": "a calculated one from the Alexandria database"}, "values": {"gap_slope_with_pressure_meV_per_GPa": -161, "gap_slope_with_log_volume_eV": 3.45, "least_direct_gap_slope_with_log_volume_eV": -0.45, "hydrostatic_bulk_modulus_GPa": 21.5}, "measured": ["Measured on InTe (I4/mcm): bulk modulus 28.7 GPa (high-pressure diffraction)."], "ground_state": {"method": "r²SCAN+rVV10", "program": "dft", "energy_above_hull_meV_per_atom": 0, "band_gap_eV": 0.67, "band_gap_with_spin_orbit_eV": 0.56, "magnetic_order": "none"}, "notes_on_the_results": {"notes": ["With 2% less and more volume (steps of 0.02 in ln V), and the shape and atoms relaxed, the pressure changes by +0.47 and −0.39 GPa, which is a bulk modulus of 21.5 GPa. Each 1% of volume changes a by 0.21% and c by 0.58%.", "The r²SCAN+rVV10 gap changes by −68 meV when squeezed and by +70 meV when stretched, so dE/d ln V is 3.45 eV and dE/dP is −160.7 meV per GPa.", "The least direct gap changes by +11 meV when squeezed and by −7 meV when stretched, so its dE/d ln V is −0.45 eV and its dE/dP is 21.2 meV per GPa.", "A slope of under 1 eV in the volume is within the method's error, so even its sign is unsure."]}, "run_times": {"this_property": ["r²SCAN+rVV10 relaxation in a fixed cell, 5 runs (8 atoms, 243 k-points): from 5 s (1 step) to 11 s (4 steps) on 16 vCPUs (AMD EPYC), summing to 40 s.", "r²SCAN+rVV10 single point with band energies, 3 runs (8 atoms, 98 k-points, bands at 27 k-points): 12 to 14 s each on 4 vCPUs (Intel Xeon), summing to 39 s.", "Together these used 13 vCPU-minutes."]}}